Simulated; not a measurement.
{"formula": "RaZnP2O7", "space_group": "P-1", "property": "orbital make-up of the electronic states", "method": {"name": "r²SCAN, with Löwdin's projections of the states", "program": "our DFT code", "known_error": "In our tests on 61 crystals, our DFT code and VASP agreed within 0.05 eV on a centre and 1 point on a share nine times in ten, but another choice of orbitals often changes a share by 10 to 60% of itself, and typically moves a centre by 0.1 eV, or by 0.3 for an early metal's d and 0.7 for a metal's p."}, "notes": ["Our DFT code projects the states on free atoms' orbitals, made orthogonal by Löwdin's method, and our own script averages over energy, so counts and shares are approximate.", "A shell's centre is the mean energy of the middle 80% of its filled states, over all its element's atoms, and its marks are the means around their 10% and 90% points. Its count includes its share of the bonds, so a formally empty shell has one too.", "What a shell has below the lowest energy that is counted, as in the 2s bands of N, O and F, is left out, so its count can be short.", "In our tests against measurement (in arXiv:1505.05245 and arXiv:2007.11150), r²SCAN put the d states of Zn and Cd 1.6 to 3.2 eV too high.", "Energies are from the valence-band top, and states are counted down to −12 eV, or −17 for Zn 3d. A shell may have gaps between its marks, so its centre is a mean and needn't be a level. Weight in a distant band can pull a mark far out, and the centre too.", "The shares of the highest filled and the lowest empty state are means over any states that are degenerate with them. Those within 0.3 eV can differ, since a flatter band nearby can outweigh that state.", "The empty d shell of Ra is projected on for the shares, and not for the counts.", "The d shell of Ra is wide enough to take in part of the neighbours' states, so its weight in the filled states can be too high.", "The values leave out spin–orbit coupling.", "The remaining notes are on the crystal's structure and ground state.", "Nearly all the compounds of Ra from which the hull is built are copies of like elements' compounds, so a missing competing phase is likelier than usual.", "The gap in r²SCAN is typically 20 to 30% too narrow, by our tests."], "caution": "Some of these results are doubtful; see the notes after them.", "structure": {"cell": {"a": 5.337, "b": 7.495, "c": 7.746, "alpha": 102.51, "beta": 92.37, "gamma": 93.71}, "sites": [["Ra", "2i", 0.2066, 0.2751, 0.4302], ["Zn", "2i", 0.2076, 0.1081, 0.8937], ["P", "2i", 0.2881, 0.7681, 0.2781], ["P", "2i", 0.297, 0.6943, 0.9014], ["O", "2i", 0.0551, 0.8798, 0.2909], ["O", "2i", 0.1167, 0.8496, 0.9085], ["O", "2i", 0.2223, 0.5345, 0.7531], ["O", "2i", 0.2657, 0.6305, 0.0859], ["O", "2i", 0.2895, 0.6527, 0.4152], ["O", "2i", 0.4292, 0.2297, 0.097], ["O", "2i", 0.471, 0.1074, 0.7099]], "relaxed_in": "r²SCAN", "starting_structure": "a guess, made by putting other elements into another crystal's structure, with its cell estimated from like compounds, by learned potentials and a fit to DFT's volumes"}, "values": {"filled_shells": {"Zn 3d": {"electrons_per_atom": 9.9, "centre_eV": -3.93, "lower_mark_eV": -5.5, "upper_mark_eV": -2.0}, "P 3p": {"electrons_per_atom": 1.1, "centre_eV": -5.13, "lower_mark_eV": -8.7, "upper_mark_eV": -2.1}, "O 2p": {"electrons_per_atom": 5.1, "centre_eV": -2.77, "lower_mark_eV": -6.7, "upper_mark_eV": -0.5}}, "shares_within_0.3_eV_of_the_valence_band_top_percent": {"O 2p": 91, "Zn 3d": 6, "Ra 6d": 1, "the rest": 2}, "shares_within_0.3_eV_of_the_conduction_band_bottom_percent": {"O 2p": 5, "Ra 6d": 1, "P 3p": 1, "the rest": 94}, "shares_of_the_highest_filled_state_percent": {"O 2p": 92, "Zn 3d": 6, "Ra 6d": 1, "the rest": 2}, "shares_of_the_lowest_empty_state_percent": {"O 2p": 3, "the rest": 96}}, "ground_state": {"method": "r²SCAN", "program": "our DFT code", "energy_above_hull_meV_per_atom": 0, "magnetic_order": "none"}, "notes_on_the_results": {"notes": ["The rest of the states lies in shells that aren't named, such as most elements' outer s, or in no orbital, as between the atoms. At the conduction-band bottom it is so large that the named shells are a poor description. Most metals' empty p shells aren't projected on, so their neighbours' counts and shares take in part of that weight."]}, "run_times": {"this_property": ["Our DFT code, r²SCAN single point with density of states, 2 runs (22 atoms, 80 k-points, 704-point k-mesh for the density of states): 94 s to 2.0 min each on 16 vCPUs (Intel Xeon).", "Of these, the runs added for the analysis of the shells (methods run: r²SCAN) used 33 vCPU-minutes.", "Of these, the runs added for the analysis of the band edges (methods run: r²SCAN) used 25 vCPU-minutes.", "A calculation may also rest on runs that weren't added for it."]}}